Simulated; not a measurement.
{"formula": "Mg5Au6In", "space_group": "Immm", "property": "Mössbauer parameters", "of": {"nucleus": "197Au"}, "method": {"name": "r²SCAN", "program": "dft", "known_error": "Those of linear gold(I) were 11 to 38% too small, and those of square-planar gold(III) up to 1.9 mm/s off, most of all where the measured one is near zero."}, "notes": ["Spin–orbit coupling is left out, which can move the gradients at and beside Au and In. In our tests it moved some heavy elements' by next to nothing, and Bi's in Bi₂Se₃ by over half.", "The line was fitted to shifts from −1.47 to +2.45 mm/s, so one outside that range may be further off."], "caution": "Some of these results are doubtful; see the notes after them.", "structure": {"cell": {"a": 4.625, "b": 6.688, "c": 13.869}, "sites": [["Mg", "2a", 0, 0, 0], ["Mg", "4i", 0, 0, 0.3359], ["Mg", "4j", 0.5, 0, 0.1683], ["Au", "4h", 0, 0.2654, 0.5], ["Au", "8l", 0, 0.242, 0.1714], ["In", "2d", 0.5, 0, 0.5]], "relaxed_in": "r²SCAN", "starting_structure": "a calculated one from the Alexandria database"}, "values": {"sites": {"Au1": {"isomer_shift_mm_per_s": null, "quadrupole_splitting_mm_per_s": 0.35, "Vzz_1e21_V_per_m2": 3.19, "asymmetry": 0.54, "Vzz_axis": "along c"}, "Au2": {"isomer_shift_mm_per_s": null, "quadrupole_splitting_mm_per_s": 0.2, "Vzz_1e21_V_per_m2": 1.82, "asymmetry": 0.35, "Vzz_axis": "at 76° to its shortest bond (to Mg)"}}}, "ground_state": {"method": "r²SCAN", "program": "dft", "energy_above_hull_meV_per_atom": 6, "magnetic_order": "none"}, "notes_on_the_results": {"notes": ["The parameters are for atoms at rest. Velocities are for the γ ray of 77.3 keV. The splitting has the sign of eQVzz, for the ground level's tabulated quadrupole moment Q of +547 mb (Stone, IAEA, INDC(NDS)-0833, 2021). A site's number counts its element's sites in the structure's order.", "At Au1 the isomer shift comes out as +4.11 mm/s.", "At Au1, a coarser mesh of k-points changes the quadrupole splitting by 0.04 mm/s.", "At Au2 the isomer shift comes out as +3.96 mm/s.", "At Au2, a coarser mesh of k-points changes the quadrupole splitting by 0.05 mm/s.", "By Löwdin's projections in the DFT code, Au1's d orbitals hold 9.79 electrons, and dxy + dx²−y² − (dxz + dyz)/2 − dz² is −0.02, with z along the axis of Vzz; Au2's d orbitals hold 9.81 electrons, and dxy + dx²−y² − (dxz + dyz)/2 − dz² is −0.01, with z along the axis of Vzz. These counts move charge from anions to cations, so they compare only between sites with like neighbours, and to about 0.03 electron. A positive imbalance makes Vzz more positive, but uneven p orbitals, which aren't counted, often outweigh it.", "The isomer shift is against a source in Pt, from the density at the nucleus by a straight line that is fitted to the measured shifts of 12 sites. It misses those by nearly a fifth of their range, so the shift isn't given as a value."]}, "run_times": {"this_property": ["r²SCAN single point with electric field gradients (12 atoms, 960 k-points): 2.1 min on 4 vCPUs (Intel Xeon).", "r²SCAN single point with electric field gradients on a coarser k-mesh as a check (12 atoms, 432 k-points): 33 s on 4 vCPUs (Intel Xeon).", "r²SCAN single point (12 atoms, 432 k-points): 14 s on 16 vCPUs (AMD EPYC).", "Together these used 15 vCPU-minutes."]}}